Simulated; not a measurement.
{"formula": "Pb(OH)Br", "space_group": "Pnma", "property": "phonon spectrum", "method": {"name": "harmonic phonons by finite displacements in r²SCAN", "program": "The DFT code for the forces and phonopy 4.13 for the interpolation, with our own scripts for the force constants and sums", "known_error": "In our tests of r²SCAN on insulators without moments, the highest optical frequency at Γ, without any longitudinal shift, was typically 1.3% from the measured one (91 crystals) and the entropy at 298 K 1.2% (62), with nine in ten within about 6 and 4%, but one soft polar mode was 30% too low."}, "notes": ["The force constants are from frozen waves at 9 distinct wavevectors, on a superlattice that is at least 16 Å across.", "The LO–TO splitting is from Born charges and ε∞ found by perturbation theory with r²SCAN.", "The optical frequencies at Γ are without the shift of the longitudinal modes.", "The sums over the modes are given whether or not the crystal survives to each temperature, and leave out anharmonicity and thermal expansion.", "An instability between the calculated wavevectors could be missed, as could a weak one to a uniform strain.", "The Debye temperature is that of a Debye spectrum with the same mean frequency, and can lie far from the usual one, which rests on the sound waves.", "The dispersion's lines are in the reciprocal axes of the conventional cell, and run from Γ up to the wave that doubles the primitive cell. A point with * is interpolated, which is least sure for the lowest branches, and can make a real mode imaginary. At ζ = 0 the longitudinal modes have their shift for that direction.", "Wavevectors q are in the reciprocal axes of the conventional cell.", "The vibrations are calculated without spin–orbit coupling, which can shift them with such heavy atoms.", "The remaining notes are on the crystal's structure and ground state.", "The gap in r²SCAN is typically 20 to 30% too narrow, by our tests.", "With spin–orbit coupling a gap in r²SCAN is usually too narrow, so it needn't be nearer the real one than the gap without."], "values": {"has_imaginary_modes": false, "highest_frequency_cm-1": 3739, "optical_frequencies_at_gamma_cm-1": [22, 29, 30, 50, 53, 53, 56, 57, 59, 60, 62, 64, 65, 69, 75, 81, 87, 87, 106, 107, 112, 219, 220, 271, 273, 277, 278, 278, 280, 314, 323, 324, 327, 591, 598, 600, 607, 660, 661, 686, 692, 3733, 3735, 3736, 3736], "highest_longitudinal_frequency_at_gamma_cm-1": 3739, "frequencies_at_zone_boundary_cm-1": {"q = (0, 0, 1/2)": [16, 16, 20, 20, 40, 40, 45, 45, 51, 51, 56, 56, 62, 62, 70, 70, 74, 74, 88, 88, 108, 108, 115, 115, 220, 220, 271, 271, 278, 278, 281, 281, 325, 325, 329, 329, 594, 594, 605, 605, 661, 661, 691, 691, 3734, 3734, 3737, 3737], "q = (1/2, 0, 0)": [23, 23, 26, 26, 36, 36, 49, 49, 51, 51, 56, 56, 62, 62, 62, 62, 77, 77, 86, 86, 103, 103, 115, 115, 219, 219, 272, 272, 278, 278, 284, 284, 322, 322, 331, 331, 595, 595, 604, 604, 670, 670, 684, 684, 3735, 3735, 3738, 3738], "q = (1/2, 0, 1/2)": [23, 23, 29, 29, 38, 38, 50, 50, 53, 53, 58, 58, 59, 59, 66, 66, 77, 77, 84, 84, 97, 97, 118, 118, 219, 219, 273, 273, 278, 278, 282, 282, 325, 325, 326, 326, 595, 595, 605, 605, 671, 671, 681, 681, 3736, 3736, 3737, 3737], "q = (0, 1/2, 1/2)": [28, 28, 32, 32, 54, 54, 56, 56, 67, 67, 67, 67, 77, 77, 79, 79, 83, 83, 88, 88, 102, 102, 109, 109, 237, 237, 238, 238, 254, 254, 258, 258, 332, 332, 339, 339, 612, 612, 651, 651, 665, 665, 668, 668, 3733, 3733, 3734, 3734], "q = (0, 1/2, 0)": [29, 29, 31, 31, 52, 52, 59, 59, 67, 67, 68, 68, 71, 71, 81, 81, 85, 85, 88, 88, 104, 104, 106, 106, 237, 237, 238, 238, 254, 254, 257, 257, 334, 334, 337, 337, 612, 612, 650, 650, 665, 665, 668, 668, 3733, 3733, 3733, 3733], "q = (1/2, 1/2, 1/2)": [30, 30, 30, 30, 56, 56, 56, 56, 69, 69, 69, 69, 78, 78, 78, 78, 82, 82, 82, 82, 106, 106, 106, 106, 236, 236, 236, 236, 256, 256, 256, 256, 335, 335, 335, 335, 629, 629, 629, 629, 667, 667, 667, 667, 3733, 3733, 3733, 3733], "q = (1/2, 1/2, 0)": [30, 30, 30, 30, 56, 56, 56, 56, 70, 70, 70, 70, 79, 79, 79, 79, 81, 81, 81, 81, 106, 106, 106, 106, 236, 236, 236, 236, 256, 256, 256, 256, 335, 335, 335, 335, 628, 628, 628, 628, 667, 667, 667, 667, 3733, 3733, 3733, 3733]}, "dispersion_cm-1": {"(ζ, 0, 0)": {"ζ = 0": [0, 0, 0, 22, 29, 30, 50, 53, 53, 56, 59, 60, 61, 62, 64, 65, 69, 81, 87, 87, 107, 107, 112, 113, 219, 220, 271, 273, 277, 278, 278, 288, 314, 324, 327, 353, 591, 598, 600, 607, 660, 677, 686, 692, 3733, 3735, 3736, 3739], "ζ = 1/4*": [14, 15, 22, 28, 30, 32, 50, 52, 53, 53, 56, 58, 60, 62, 64, 64, 72, 81, 82, 87, 105, 107, 113, 114, 219, 220, 271, 273, 277, 278, 280, 287, 316, 324, 328, 344, 592, 598, 602, 606, 663, 679, 681, 690, 3734, 3735, 3737, 3739], "ζ = 1/2": [23, 23, 26, 26, 36, 36, 49, 49, 51, 51, 56, 56, 62, 62, 62, 62, 77, 77, 86, 86, 103, 103, 115, 115, 219, 219, 272, 272, 278, 278, 284, 284, 322, 322, 331, 331, 595, 595, 604, 604, 670, 670, 684, 684, 3735, 3735, 3738, 3738]}, "(0, ζ, 0)": {"ζ = 0": [0, 0, 0, 22, 29, 30, 50, 53, 56, 57, 59, 60, 62, 64, 65, 69, 75, 81, 87, 87, 102, 107, 107, 112, 220, 271, 273, 277, 278, 278, 280, 284, 314, 323, 324, 327, 598, 600, 607, 638, 660, 661, 686, 692, 3733, 3735, 3736, 3736], "ζ = 1/4*": [21, 25, 29, 36, 44, 47, 49, 52, 57, 66, 68, 70, 71, 71, 74, 77, 77, 82, 86, 90, 90, 95, 102, 109, 236, 238, 242, 253, 265, 274, 279, 279, 326, 330, 331, 331, 604, 613, 628, 643, 664, 665, 673, 679, 3733, 3734, 3734, 3735], "ζ = 1/2": [29, 29, 31, 31, 52, 52, 59, 59, 67, 67, 68, 68, 71, 71, 81, 81, 85, 85, 88, 88, 104, 104, 106, 106, 237, 237, 238, 238, 254, 254, 257, 257, 334, 334, 337, 337, 612, 612, 650, 650, 665, 665, 668, 668, 3733, 3733, 3733, 3733]}, "(0, 0, ζ)": {"ζ = 0": [0, 0, 0, 22, 29, 30, 50, 53, 53, 56, 57, 59, 60, 64, 65, 69, 75, 81, 87, 87, 107, 107, 112, 120, 219, 220, 271, 273, 277, 278, 280, 280, 323, 324, 327, 334, 591, 598, 600, 607, 660, 661, 690, 692, 3733, 3736, 3736, 3737], "ζ = 1/4*": [9, 11, 20, 21, 26, 36, 51, 52, 53, 53, 54, 58, 61, 64, 67, 70, 72, 79, 87, 88, 107, 108, 113, 118, 219, 220, 271, 272, 277, 278, 281, 281, 324, 325, 326, 333, 592, 596, 602, 606, 661, 661, 690, 692, 3733, 3735, 3737, 3737], "ζ = 1/2": [16, 16, 20, 20, 40, 40, 45, 45, 51, 51, 56, 56, 62, 62, 70, 70, 74, 74, 88, 88, 108, 108, 115, 115, 220, 220, 271, 271, 278, 278, 281, 281, 325, 325, 329, 329, 594, 594, 605, 605, 661, 661, 691, 691, 3734, 3734, 3737, 3737]}}, "density_of_states": {"bin_width_cm-1": 200, "percent_of_modes": [50, 25, 1, 16, 0, 0, 0, 0, 0, 0, 0, 0, 0, 0, 0, 0, 0, 0, 8]}, "mean_frequency_cm-1": 522, "mean_frequency_by_element_cm-1": {"Pb": 66, "O": 358, "H": 1587, "Br": 76}, "debye_temperature_of_the_mean_frequency_K": 1001, "widest_gap_cm-1": 3041, "branch_groups": [{"branches": 24, "range_cm-1": [0, 120], "kinetic_energy_percent": {"Br": 49, "Pb": 48}}, {"branches": 8, "range_cm-1": [218, 290], "kinetic_energy_percent": {"O": 88}}, {"branches": 4, "range_cm-1": [314, 353], "kinetic_energy_percent": {"O": 90}}, {"branches": 4, "range_cm-1": [591, 651], "kinetic_energy_percent": {"H": 94}}, {"branches": 4, "range_cm-1": [660, 692], "kinetic_energy_percent": {"H": 90}}, {"branches": 4, "range_cm-1": [3733, 3739], "kinetic_energy_percent": {"H": 94}}], "zero_point_energy_meV_per_atom": 97.1, "vibrational_free_energy_meV_per_atom": {"50 K": 96, "100 K": 90, "200 K": 68, "298 K": 37, "600 K": -92, "1000 K": -317}, "vibrational_entropy_J_per_K_mol_atoms": {"50 K": 7.4, "100 K": 15.3, "200 K": 26.0, "298 K": 33.5, "600 K": 48.1, "1000 K": 59.5}, "isochoric_heat_capacity_J_per_K_mol_atoms": {"50 K": 9.3, "100 K": 13.4, "200 K": 17.6, "298 K": 19.7, "600 K": 21.9, "1000 K": 22.8}, "isochoric_specific_heat_at_298_K_J_per_g_K": 0.259, "mean_on_site_force_constant_N_per_m": {"Pb": 87, "O": 341, "H": 276, "Br": 31}, "rms_displacement_along_one_axis_at_298_K_Å": {"Pb": 0.146, "O": 0.133, "H": 0.223, "Br": 0.148}, "rms_displacement_along_one_axis_at_0_K_Å": {"Pb": 0.042, "O": 0.066, "H": 0.153, "Br": 0.055}, "rms_displacement_by_axis_at_298_K_Å": {"Pb": {"a": 0.143, "b": 0.131, "c": 0.162}, "O": {"a": 0.129, "b": 0.132, "c": 0.138}, "H": {"a": 0.215, "b": 0.264, "c": 0.181}, "Br": {"a": 0.143, "b": 0.149, "c": 0.151}}}, "structure": {"cell": {"a": 7.447, "b": 4.11, "c": 10.078}, "sites": [["Pb", "4c", 0.1954, 0.25, 0.0822], ["O", "4c", 0.3794, 0.25, 0.4612], ["H", "4c", 0.3018, 0.25, 0.3842], ["Br", "4c", 0.4418, 0.25, 0.8187]], "relaxed_in": "r²SCAN", "starting_structure": "a calculated one from the Materials Project"}, "ground_state": {"method": "r²SCAN", "program": "dft", "energy_above_hull_meV_per_atom": 0, "magnetic_order": "none"}, "notes_on_the_results": {"notes": ["The zone's boundary is listed only where a wave doubles the cell. The softest mode there has 83% of its kinetic energy on Pb and 12% on Br, and moves the atoms mostly along b."]}, "run_times": {"this_property": ["r²SCAN single point, 17 runs (16 atoms, 48 k-points): 14 to 23 s each on 4 vCPUs (AMD EPYC), summing to 5.4 min.", "r²SCAN single point, 72 runs: from 9 s (32 atoms, 24 k-points) to 41 s (64 atoms, 12 k-points) on 16 vCPUs, summing to 23 min.", "r²SCAN DFPT permittivity and Born charges with their ground state (16 atoms, 36 k-points, further k-points of its own for the field's response): 13 s on 16 vCPUs (AMD EPYC).", "phonopy, phonon spectrum and thermal properties from given force constants (16 atoms): 3 s on 4 vCPUs (AMD EPYC).", "phonopy, phonon density of states from given force constants (16 atoms): 2 s on 4 vCPUs (AMD EPYC).", "phonopy, phonon dispersion from given force constants (16 atoms): 2 s on 4 vCPUs (AMD EPYC).", "Together these used 6.6 vCPU-hours."]}}